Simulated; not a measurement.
{"formula": "K2PuHfTe4", "space_group": "P2/m", "property": "plasma frequency and Fermi velocity", "method": {"name": "r²SCAN+rVV10", "program": "The DFT code and BoltzTraP2 26.3.1", "known_error": "In our tests on 28 metals, its plasma frequencies missed the measured ones by 13% in the median and were mostly too high, most of all in the magnets Fe and FeSn, at 1.7 and 2.6 times the measured."}, "notes": ["The sums over the Fermi surface are at 300 K, without spin–orbit coupling. The plasma frequency is Drude's, unscreened. All electrons are taken to have one mean free path λ, which isn't calculated. Correlations that make electrons heavier are left out.", "In reality an actinide's 5f bands are much changed by spin–orbit coupling and by correlation, which are left out, so these figures are only a rough guide wherever those bands reach the Fermi level.", "These are the figures of the magnetic order that is given, and can change much with that order.", "The remaining notes are on the crystal's structure and ground state.", "A partly filled 5f shell has several states in r²SCAN, and a calculation can end in one that is up to 0.1 eV per atom above the lowest, with another gap and another ranking of the magnetic orders. In our tests, r²SCAN's volumes for metals with moments on plutonium ran from 6% too small to 10% too large.", "The ground state's moments on plutonium are the spins alone, without the orbital moments that spin–orbit coupling brings. The real moments on plutonium, and their order, may be quite different, and in many such metals they vanish.", "DFT can miss strong correlation in the 5f bands of plutonium, so the real states at the Fermi level may be quite different.", "r²SCAN+rVV10 can give a metal moments that are too large, or that the real one lacks, and can choose the wrong order."], "caution": "Some of these results are doubtful; see the notes after them.", "values": {"plasma_frequency_eV": 1.51, "rms_fermi_velocity_1e5_m_per_s": 2.45, "resistivity_times_mean_free_path_1e-16_ohm_m2": 59.7, "lowest_plasma_frequency_eV": 0.35, "highest_plasma_frequency_eV": 1.97, "resistivity_times_mean_free_path_along_best_axis_1e-16_ohm_m2": 36.9, "resistivity_times_mean_free_path_along_worst_axis_1e-16_ohm_m2": null, "spin_polarisation_of_current_percent": 96}, "structure": {"cell": {"a": 7.604, "b": 4.337, "c": 8.525, "beta": 106.76}, "sites": [["K", "1a", 0, 0, 0], ["K", "1e", 0.5, 0.5, 0], ["Pu", "1f", 0, 0.5, 0.5], ["Hf", "1g", 0.5, 0, 0.5], ["Te", "2m", 0.2585, 0, 0.7138], ["Te", "2n", 0.2839, 0.5, 0.2959]], "relaxed_in": "r²SCAN+rVV10", "starting_structure": "a calculated one from the Alexandria database"}, "ground_state": {"method": "r²SCAN+rVV10", "program": "dft", "energy_above_hull_meV_per_atom": 25, "magnetic_order": "ferromagnetic"}, "notes_on_the_results": {"notes": ["The plasma frequency is 1.97 eV along b, 1.68 along a and 0.35 normal to the ab plane, with a root mean square of 1.51.", "The resistivity times λ is 36.9 × 10⁻¹⁶ Ω m² along b, 45.1 along a and 1000 normal to the ab plane, with a harmonic mean of 59.7. A product of over 999 isn't given as a value, since it is only rough, and the k-mesh's noise can make it far too low.", "The mean plasma frequency is 1.50 eV for the majority spin and 0.20 eV for the minority spin, which add in squares. In these sums the two spins have 0.47 and 0.02 states per eV and atom, with root-mean-square velocities of 2.47 and 1.87 × 10⁵ m/s. With one relaxation time, the current's spin polarisation is 96%, in favour of the majority spin.", "A check of the slopes at some points suggests that the interpolation makes the plasma frequency about 3% too low."]}, "run_times": {"this_property": ["r²SCAN+rVV10 single point with band energies, 29 runs (8 atoms, 336 k-points, spin-polarised): from 1.7 min (bands at 876 k-points) to 8.2 min (bands at 875 k-points) on 16 vCPUs, summing to 2.2 h.", "BoltzTraP2, band interpolation and Boltzmann transport, 4 runs (8 atoms, 7 bands): from 2 s (80 irreducible k-points) to 10 s (1,568 irreducible k-points) on 4 vCPUs (AMD EPYC), summing to 20 s.", "BoltzTraP2, band interpolation and Boltzmann transport, 2 runs (8 atoms, 7 bands): 65 s (4,344 irreducible k-points) and 7.5 min (12,256 irreducible k-points) on 32 vCPUs.", "Together these used 39 vCPU-hours."]}}